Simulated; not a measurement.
{"title": "Cl₂ breaking the C–Si back bond of (*Si)₂(*SiCl)CCl, on Si(100)-(2×1), with one Cl on each dimer atom", "sort": "cleavage of a back bond", "process": "chemical etching, by neutral molecules or atoms in a vacuum, with no ions, light or solvent", "equation": "(*Si)₂(*SiCl)CCl + Cl₂(g) → (*Si)(*SiCl)CCl₂ + *SiCl", "notation": "A star marks an atom that is bound to the rest of the solid, a dot a dangling bond, and (g) one molecule or atom in the gas.", "surface": "Si(100)-(2×1), with one Cl on each dimer atom. C took the place of the reacting Si atom.", "molecules": ["Cl₂, chlorine"], "series": [{"series": "A molecule breaks one of a surface atom's bonds (the etchant: Cl₂; the proton's relay: none; the surface: Si(100)-(2×1), with one Cl on each dimer atom; the site: 1; the atom's end groups: Cl; the atom's bonds to the solid: 3; the reacting element: C; the kind of bond: one to the solid)", "what_changes": "the bond", "here": "to *Si (a back bond)"}, {"series": "A molecule breaks one of a surface atom's bonds (the etchant: Cl₂; the proton's relay: none; the surface: Si(100)-(2×1), with one Cl on each dimer atom; the site: 1; the bond: to *Si (a back bond); the atom's end groups: Cl; the atom's bonds to the solid: 3)", "what_changes": "the reacting element", "here": "C"}, {"series": "A molecule breaks one of a surface atom's bonds (the etchant: Cl₂; the proton's relay: none; the surface: Si(100)-(2×1), with one Cl on each dimer atom; the site: 1; the atom's end groups at first: Cl; the reacting element: C; the kind of bond: one to the solid; the earlier steps' gas: Cl₂)", "what_changes": "the number of earlier steps on that atom, and where an atom has unlike bonds the one that breaks", "here": "0, (*Si)₂(*SiCl)CCl, bond to *Si (a back bond)"}, {"series": "A molecule breaks one of a surface atom's bonds (the etchant: X₂; the proton's relay: none; the surface: Si(100)-(2×1), with one X on each dimer atom; the site: 1; the bond: to *Si (a back bond); the atom's end groups: X; the atom's bonds to the solid: 3; the reacting element: C)", "what_changes": "the halogen X", "here": "Cl"}], "method": {"slab": "The slab was cut from the bulk crystal, with 7 atomic layers and an H-capped back. The lowest 2 layers and their H are held. For this record DFT relaxed all but the 32 held atoms of the slab's 80 (Si₅₅CH₁₆Cl₈), in a periodic cell of 10.87 by 10.87 Å at 90° (1.18 nm²) that is 27.5 Å high. The cell's sides and the held atoms' places were set beforehand, with our DFT code, another plane-wave PAW code.", "dft": "Plane-wave PAW DFT in VASP 6.6.1, with a cutoff of 500 eV, a 2×2 mesh of k-points shifted from Γ by 0.5 and 0.5 of a step, Gaussian smearing of 0.01 eV and a dipole correction. Each gas is one molecule in a box, at the same cutoff. The PAW datasets are VASP's C_GW_new, Cl_h, H_GW and Si, whose projectors are applied in real space on slabs. Structures were converged on r²SCAN+rVV10's own forces, to 0.03 eV/Å unless a doubt says otherwise, by our optimiser, in which a learned potential only chooses the next point. Each energy is then a single point from a fresh start, with its total moment held at a whole number. Where a closed shell on a slab had orbitals that polarise easily, or a narrow gap, a start with opposed moments was tried too, and a triplet if that won, if the gap was narrow or, in r²SCAN+rVV10, if one atom had filled and empty levels close together. A molecule with a small gap was tried at other total moments. Other methods began from r²SCAN+rVV10's moments, and on a slab kept an open shell's total. The lowest state is given, and that search can miss a lower one. The values in HSE06-D3(BJ), rev-vdW-DF2 and RPBE are such single points on r²SCAN+rVV10's structures, and not those methods' own minima or saddles. RPBE has no dispersion term, so can put a state that dispersion binds, as it does a large adsorbed molecule, far too high. Short launches in RPBE start each run, seed its spins, and print the charges of r²SCAN+rVV10's orbitals, which they then hold still. Their energies and forces, of which VASP can warn, aren't used. HSE06's exact exchange is on VASP's coarser grid (PRECFOCK = Fast), which by an estimate puts about 1% of such cases off by 0.02 to 0.05 eV, or over 10% of a small value.", "search": "Paths were searched with the potential PET-MAD (PET-MAD-S 1.6, learned from r²SCAN without spin), with D3(BJ) added. From 2 choices of reacting atoms it relaxed 123 poses with the bonds half made, tried to climb from 18 of them to saddles, and drove the bonds from 26 other starts, and found 3 paths, repeats included. 2 of the lowest paths were then tried in DFT. A path, or another reaction altogether, may exist. Beside those counts, a second search from 35 new starts, with another learned potential, offered DFT no further path. Paths that begin after some other reaction were refused. That was so for 2 of the first search's tries, so another reaction may come first. Products with no other broken bond were also sought from every side of the bond. A further try sought open lines along which to lead the etchant to the bond, but none looked promising in PET-MAD, so DFT followed none.", "zero_point_terms": "They are harmonic, from the vibrations of 10 atoms at and around the reacting bonds, with all the others held. DFT's are from central differences of 0.03 Å, which soften the turning of an X–H, so that a free H₂'s or HF's reads up to about 200i cm⁻¹. "}, "known_errors": ["Where 17 saddles from the same search were set against experiments, mostly for small molecules on silicon and metals, r²SCAN+rVV10's energy from the gas was off by 0.38 eV on average (70% of their mean size), and too low in 16. Against seven measured activation energies of eliminations from silanes, halodisilanes and germanes in the gas, r²SCAN+rVV10 with zero-point terms was off by 0.18 eV on average (8%), and missed our mark on the changes between like reactions (0.28 eV off, or about 100% of their mean size). On those molecules ωB97M-V (7%) and CCSD(T) (5%) met our marks. The highest step of one atom's removal didn't predict the measured activation energies of eight whole etches of Si and SiO₂, and missed our mark. Three of those, all by halogens or their atoms, had a stage for which no path to a stable product was found, and the other five were off by 0.8 eV on average (about 80%). These checks, and any counts of repeated searches, are from calculations in our DFT code, another code. The quickest 26 of 28 steps that were searched afresh in both codes had the same sort of outcome, though in one a search found only a part of the path. Their r²SCAN+rVV10 barriers and other energies differed by a mean 0.018 eV (under 2%), and by at most 0.05 eV but for two reaction energies (0.13 and 0.28 eV), whose searches probably found different products. The other 2 weren't compared.", "In a random 44 steps with a whole barrier, a harder search from another seed moved that by a mean 0.04 eV (3%), and lowered no highest saddle by over 0.05 eV, but in two it found only a barrier 0.3 or 0.5 eV (5 or 48%) higher. Of eight with a partial or stray path, it lowered one by 1.05 eV (75% of those barriers' mean). Of 11 with no barrier, it gave a saddle in one. ", "Energies are electronic ones, extrapolated to no smearing, with no zero-point, thermal or entropy terms and no spin–orbit coupling. They hold for this slab and coverage, and the slab's size wasn't varied for this case."], "doubts": ["In this step both of the molecule's halves form new bonds. A step in which one atom is taken and the rest escapes as a radical wasn't searched, and may be easier."], "reacting_bonds": {"mechanism_searched": "The reacting C atom gains Cl, and the Si atom from which it parts gains Cl.", "where_the_product's_search_began": "directly", "bonds_to_form": ["C49–Cl81", "Si41–Cl82"], "bonds_to_break": ["Cl81–Cl82", "C49–Si41"]}, "outcome": "No path for this step was found, so the barrier is unknown. The search ended thus: “The search hadn't ended after 313 DFT calculations.” The product is the lowest that a separate search with the potential found, relaxed by DFT.", "values": [{"quantity": "barrier", "definition": "No path was found.", "eV": null}, {"quantity": "adsorption energy", "definition": "The energy of the adsorbed complex less that of the reactants apart. It's negative where the gas binds, before it reacts. Only places near the reacting sites were searched.", "eV": {"r²SCAN+rVV10": -0.21, "HSE06-D3(BJ)": -0.2, "rev-vdW-DF2": -0.2, "RPBE": 0.12}, "agreement": "The slab's 3 methods with dispersion agree on the sign, and span 0.01 eV, or 5% of r²SCAN+rVV10's value. RPBE, without dispersion, has the opposite sign to r²SCAN+rVV10.", "zero_point_term_to_add_eV": {"r²SCAN+rVV10": 0.01}}, {"quantity": "reaction energy", "definition": "The energy of the surface after the step less that of the reactants apart. It's negative where the step releases energy.", "eV": {"r²SCAN+rVV10": -0.39, "HSE06-D3(BJ)": -0.34, "rev-vdW-DF2": -0.38, "RPBE": 1.08}, "agreement": "The slab's 3 methods with dispersion agree on the sign, and span 0.05 eV, or 13% of r²SCAN+rVV10's value. RPBE, without dispersion, has the opposite sign to r²SCAN+rVV10.", "zero_point_term_to_add_eV": {"r²SCAN+rVV10": 0.04}}], "states": {"about": "All of these are r²SCAN+rVV10's, unless a key names another method. An atom's number is its place in the cell, and a bonded neighbour is any atom within about 1.3 times the sum of the covalent radii, which at a saddle can be a mere contact. Energies count from the surface before the step, with any arriving gas far away. A slab's gap and edges are those of the whole thin slab at its k-points, surface states and underside included, so they aren't the material's own. Those points omit Γ, so they can overstate even the slab's gap, and serve only to compare states. Where a molecule has no bound empty level, its LUMO is a state of its box. The dipole is the whole cell's, and is positive where its positive end is on top. Bader's charges are left out where their basins were doubtful, and on a slab with covalent bonds between like atoms, where their signs can mislead. Hirshfeld's are on another scale, and are usually several times smaller. ", "in_order": [{"state": "the surface before the step", "is": "a minimum", "lengths_Å": {"C49–Si41": 1.97}, "bonded_neighbours_Å": {"Si41": "C49 1.97, Si37 2.33, Si34 2.40, Si50 2.41", "C49": "Cl73 1.83, Si48 1.97, Si41 1.97, Si52 2.03"}, "hirshfeld_charges_e": {"Si41": 0.08, "C49": -0.18}, "gap_eV": {"r²SCAN+rVV10": 1.45, "HSE06-D3(BJ)": 1.91}, "band_edges_from_the_vacuum_eV": {"r²SCAN+rVV10": {"highest_filled": -6.22, "lowest_empty": -4.77}, "HSE06-D3(BJ)": {"highest_filled": -6.53, "lowest_empty": -4.62}}, "dipole_e_Å": -0.64}, {"state": "the arriving gas", "is": "a molecule of Cl₂", "lengths_Å": {"Cl81–Cl82": 1.99}, "bonded_neighbours_Å": {"Cl81": "Cl82 1.99", "Cl82": "Cl81 1.99"}, "hirshfeld_charges_e": {"Cl81": 0.0, "Cl82": 0.0}, "homo_lumo_gap_eV": {"r²SCAN+rVV10": 3.5, "HSE06-D3(BJ)": 4.8}}, {"state": "the adsorbed complex", "is": "a minimum off the path, the lowest that was found with the gas whole, which may lie at another site", "energy_eV": -0.21, "lengths_Å": {"Cl81–Cl82": 1.99, "Cl81–Cl78": 3.3, "Cl81–Cl73": 3.33}, "bonded_neighbours_Å": {"Cl73": "C49 1.82", "Cl78": "Si54 2.06", "Cl81": "Cl82 1.99", "Cl82": "Cl81 1.99"}, "hirshfeld_charges_e": {"Cl73": -0.02, "Cl78": -0.09, "Cl81": 0.0, "Cl82": 0.0}, "gap_eV": {"r²SCAN+rVV10": 1.45, "HSE06-D3(BJ)": 1.91}, "dipole_e_Å": -0.65}, {"state": "the surface after the step", "is": "a minimum", "energy_eV": -0.39, "lengths_Å": {"C49–Cl81": 1.81, "Si41–Cl82": 2.14, "Cl81–Cl82": 2.9, "C49–Si41": 3.74}, "bonded_neighbours_Å": {"Si41": "Cl82 2.14, Si34 2.32, Si50 2.37, Si37 2.41", "C49": "Cl73 1.79, Cl81 1.81, Si52 1.94, Si48 2.21", "Cl81": "C49 1.81", "Cl82": "Si41 2.14"}, "hirshfeld_charges_e": {"Si41": 0.09, "C49": -0.09, "Cl81": 0.02, "Cl82": -0.04}, "gap_eV": {"r²SCAN+rVV10": 1.53, "HSE06-D3(BJ)": 2.0}, "band_edges_from_the_vacuum_eV": {"r²SCAN+rVV10": {"highest_filled": -6.18, "lowest_empty": -4.65}, "HSE06-D3(BJ)": {"highest_filled": -6.52, "lowest_empty": -4.52}}, "dipole_e_Å": -0.6}]}, "structures": {"about": "Positions in Å of the reacting groups and the atoms that hold them, with the vacuum along +z. The minima and saddles are r²SCAN+rVV10's. The slab is periodic in its plane, so two bonded atoms may be printed a cell apart.", "the surface before the step": "Si34 2.70 8.10 12.51; Si37 5.46 5.43 12.15; Si41 4.05 6.50 13.68; Si48 1.65 4.10 13.68; C49 3.22 4.93 14.53; Si50 5.83 7.55 14.92; Si52 4.64 3.51 14.78; Cl73 2.59 5.55 16.13", "the surface after the step": "Si34 2.73 8.31 12.26; Si37 5.29 5.43 12.33; Si41 4.08 7.04 13.66; Si48 1.79 3.91 14.06; C49 3.48 3.83 15.49; Si50 5.97 7.71 14.92; Si52 5.01 2.81 14.89; Cl73 2.78 2.95 16.88; Cl81 4.36 5.20 16.28; Cl82 2.35 6.75 14.88"}, "run_times": ["r²SCAN+rVV10 relaxation in VASP, with the learned potential PET-MAD choosing the steps (80 atoms): 830 s on 16 vCPUs (Intel Xeon).", "r²SCAN+rVV10 single point in VASP, after a rough start in RPBE, 11 runs (80 to 82 atoms): 312 to 3,478 s each on 32 vCPUs (AMD EPYC, Intel Xeon).", "search for the step's paths with the learned potential PET-MAD and D3(BJ), 2 runs (82 atoms): 595 to 6,435 s each on 16 vCPUs (AMD EPYC, Intel Xeon).", "starts for a second search with the learned potential PET-MAD and D3(BJ), 2 runs (82 atoms): 107 to 336 s each on 8 vCPUs (AMD EPYC, Intel Xeon).", "searches for saddles and their ends with a learned potential, and not DFT, 2 runs (82 atoms): 75 to 223 s each on one shared H100.", "r²SCAN+rVV10 relaxation in VASP, with the learned potential PET-MAD choosing the steps, 7 runs (80 to 82 atoms): 237 to 1,266 s each on 32 vCPUs (AMD EPYC, Intel Xeon).", "r²SCAN+rVV10 relaxation of a molecule in VASP, with the learned potential PET-MAD choosing the steps (2 atoms): 92 s on 8 vCPUs (AMD EPYC).", "r²SCAN+rVV10 single point of a molecule in VASP, after a rough start in RPBE (2 atoms): 130 s on 8 vCPUs (AMD EPYC).", "r²SCAN+rVV10 search for saddles and their ends in VASP, with the learned potential PET-MAD choosing the steps, 2 runs (82 atoms): 24,980 to 86,555 s each on 32 vCPUs (AMD EPYC, Intel Xeon).", "search for the lowest product with the learned potential PET-MAD and D3(BJ) (82 atoms): 298 s on 16 vCPUs (AMD EPYC).", "rev-vdW-DF2 single point of a molecule in VASP, after a rough start in RPBE (2 atoms): 137 s on 8 vCPUs (AMD EPYC).", "RPBE single point of a molecule in VASP, after a rough start in RPBE (2 atoms): 50 s on 8 vCPUs (AMD EPYC).", "HSE06-D3(BJ) single point of a molecule in VASP, after a rough start in RPBE (2 atoms): 31 s on 8 vCPUs (AMD EPYC).", "rev-vdW-DF2 single point in VASP, after a rough start in RPBE, 6 runs (80 to 82 atoms): 300 to 1,069 s each on 16 vCPUs (AMD EPYC, Intel Xeon).", "RPBE single point in VASP, after a rough start in RPBE, 6 runs (80 to 82 atoms): 175 to 429 s each on 16 vCPUs (AMD EPYC, Intel Xeon).", "HSE06-D3(BJ) single point in VASP, after a rough start in RPBE, 6 runs (80 to 82 atoms): 1,298 to 11,706 s each on 32 vCPUs (AMD EPYC, Intel Xeon).", "r²SCAN+rVV10 force constants by finite differences in VASP, 6 runs (80 to 82 atoms): 4,217 to 6,446 s each on 32 vCPUs (AMD EPYC, Intel Xeon).", "r²SCAN+rVV10 force constants by finite differences in VASP (2 atoms): 271 s on 8 vCPUs (AMD EPYC).", "single points on a second search's paths with the learned potential PET-MAD and D3(BJ) (82 atoms): 47 s on 4 vCPUs (Intel Xeon).", "search for open lines to the bond with the learned potential PET-MAD and D3(BJ) (82 atoms): 288 s on 16 vCPUs (AMD EPYC).", "search for an intact product with the learned potential PET-MAD and D3(BJ) (82 atoms): 265 s on 16 vCPUs (AMD EPYC)."]}